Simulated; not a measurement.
{"formula": "Cu2MgSiTe4", "space_group": "I-42m", "property": "vacancy", "of": {"defect": "Si vacancy", "ends_as": "Cu on Si's site, 4.2 Å from a vacancy of Cu", "charge": 0}, "method": {"name": "r²SCAN+rVV10 supercell, relaxed in a fixed cell", "program": "dft", "known_error": "In 25 pure metals the vacancy's energy was 0.3 eV from the measured one on average and up to 1.1 eV off, and five vacancies other than O's in compounds with a gap were 0.2 to 1.1 eV too low; no alloy or metallic compound was checked, and of magnetic compounds only two oxides, whose O vacancies were 0.3 and 0.9 eV too high."}, "notes": ["It is in a supercell of 64 atoms that repeats every 12.2 Å.", "In the compound the chemical potential of Si is at most its element's, and wherever it is lower, the vacancy costs less by as much.", "Only the neutral defect was calculated, though in a crystal with a gap a charged one may cost less.", "The values leave out spin–orbit coupling.", "The remaining notes are on the crystal's structure and ground state.", "r²SCAN+rVV10 puts Cu's and Ag's filled d levels too high, so such a compound's gap is typically 0.6 to 1.1 eV too narrow, and can close.", "With spin–orbit coupling a gap in r²SCAN+rVV10 is usually too narrow, so it needn't be nearer the real one than the gap without."], "values": {"formation_energy_with_its_atom_put_in_its_element_eV": 1.38, "the_same_with_no_atom_moved_eV": 2.33, "element_as": "Si (space group Fd-3m)", "change_of_net_moment_muB": 0.0}, "structure": {"cell": {"a": 6.11, "c": 11.741}, "sites": [["Cu", "4d", 0, 0.5, 0.25], ["Mg", "2a", 0, 0, 0], ["Si", "2b", 0, 0, 0.5], ["Te", "8i", 0.232, 0.232, 0.3667]], "relaxed_in": "r²SCAN+rVV10", "starting_structure": "a calculated one, made by putting other elements into a structure from the Materials Project or the Crystallography Open Database and relaxing it with the learned potential PET-OMat"}, "ground_state": {"method": "r²SCAN+rVV10", "program": "dft", "energy_above_hull_meV_per_atom": 25, "magnetic_order": "none"}, "notes_on_the_results": {"notes": ["Relaxing moves the nearest atoms: 4 Te by 0.01 Å inwards on average. One Cu atom moves into the empty site and leaves its own, so the defect is an antisite, 4.2 Å from a vacancy of Cu. The distances that shorten by 0.4 Å or more, to under 3.6 Å, are 1 Cu–Te from 6.50 to 2.54 Å, 1 Cu–Te from 4.89 to 2.54 Å and 1 Cu–Te from 4.99 to 2.55 Å.", "The crystal's gap in r²SCAN+rVV10 is 1.02 eV, and the vacancy leaves 4.0 empty states about 0.1 eV above the valence band.", "A learned potential (PET-OMat) gave DFT its first guess, and found no other low minimum by pushing the atoms around this vacancy. Five further starting structures for DFT had a new bond or two between the vacancy's anions, or one anion moved into the empty site. Those gave no clearly lower form. The potential also relaxed nearby atoms of other elements into the empty site. Only its lowest result was a further starting structure for DFT, with one Cu moved in from 4.2 Å away. That led to the lowest form. No run began with a new bond between the anions around the site that the Cu left, which might lower the form with the moved Cu. A form with the site still empty could persist behind a barrier, which wasn't calculated. Such a search can miss a still lower form. Also relaxed: the same site from its first guess, 0.64 eV higher (its largest move is Te's 0.19 Å); the same site from a starting structure with an anion in the empty site, 1.53 eV higher (its largest move is Te's 1.49 Å and its shortest new contact is Te–Te at 2.91 Å). Part of that comparison is only on the relaxation's coarser k-points."]}, "run_times": {"this_property": ["The learned potential PET-OMat, relaxations of a supercell with a vacancy (63 atoms, 1 defect position): 19 s on 16 vCPUs (AMD EPYC).", "r²SCAN+rVV10 relaxation in a fixed cell, 6 runs (63 atoms, 9 k-points): from 47 s to 1.8 min (both of those: 8 steps) on 16 vCPUs, summing to 7.2 min.", "r²SCAN+rVV10 single point, 14 runs (63 atoms): from 28 s (9 k-points) to 2.6 min (9 k-points, spin-polarised) on 16 vCPUs (Intel Xeon), summing to 18 min.", "r²SCAN+rVV10 single point, 2 runs (8 atoms): 9 s (72 k-points) and 17 s (128 k-points) on 4 vCPUs (Intel Xeon).", "r²SCAN+rVV10 relaxation in a fixed cell, 2 runs (9 k-points): 3.4 min (64 atoms, 4 steps) and 3.4 min (63 atoms, 5 steps) on 16 vCPUs (Intel Xeon).", "r²SCAN+rVV10 single point, 2 runs (63 atoms, 9 k-points, spin-polarised): 2.1 min each on 16 vCPUs (Intel Xeon).", "r²SCAN+rVV10 single point, 3 runs (63 atoms): from 4.1 min (9 k-points, spin-polarised) to 7.3 min (16 k-points) on 4 vCPUs (Intel Xeon), summing to 17 min.", "Together these used 11 vCPU-hours.", "Its runs, timed or not, include those on the perfect crystal, but not any shared ones behind its element's energy.", "Besides those, the learned potential PET-OMat, relaxations with an atom of another element moved into the empty site: 7 min on 16 vCPUs (AMD EPYC), for 64 vacancies at once."]}}